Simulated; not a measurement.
{"reaction": "Ti(CH2tBu)(NMe2)3 → Ti(NMe2)3 + CH2tBu", "what": "Loss of CH2tBu from tris(dimethylamido)(neopentyl)titanium as a radical, in the gas", "ligands": {"CH2tBu": "neopentyl", "NMe2": "dimethylamido"}, "about": "Each species is calculated as one uncharged molecule in vacuum, in its lowest form found, whatever its form in a real solid, liquid or vapour. Molecules are chosen to fill series, and some have never been made.", "series": ["Loss of CH2tBu from M(CH2tBu)(NMe2)3 as a radical, in the gas", "Loss of X from Ti(NMe2)3X as a radical, in the gas"], "method": {"program": "The DFT code, in Gaussian basis sets, with all electrons and scalar relativity (X2C).", "structures": "Shapes, conformers and spins were searched with the learned potential OrbMol-v2. The lowest few of each spin were then relaxed in PBE0-D3(BJ), which also gave the harmonic vibrations. That used x2c-TZVPPall on C and H, and the energies' basis on other atoms.", "energies": "Single points on those structures, each with a search for lower electronic states, in x2c-TZVPPall (quadruple zeta from K on) with added diffuse functions, and with no counterpoise correction. Open shells are unrestricted, and so is a singlet where that lowers it. Each species has the spin that is lowest in ωB97M-V, which is the main method. ωB97M(2) is a double hybrid. Its second-order term can fail badly for a partly filled d shell, above all in the first row.", "CCSD(T)": "On restricted Hartree–Fock orbitals, in x2c-TZVPPall, plus MP2's change on going to x2c-QZVPPall with added diffuse functions. Hf to Hg instead have cc-pwCVTZ-PP and cc-pwCVQZ-PP, with core potentials. The valence is correlated, with any shells just under it, and the rest is frozen. It isn't extrapolated to a complete basis.", "thermal_terms": "An ideal gas at 1 bar, of rigid rotors with PBE0-D3(BJ)'s unscaled harmonic vibrations. The entropy of modes under about 100 cm⁻¹ is damped by Grimme's formula. Only one conformer counts, so entropies and free energies of floppy molecules are rough. All the methods share these terms, and the spin–orbit shift.", "charges_and_bond_orders": "Intrinsic charges and spin populations come from the DFT code's own form of intrinsic atomic orbitals, and bond orders are Wiberg–Mayer indices in similar orbitals.", "spin_orbit_coupling": "Only degenerate radicals' first-order lowering is counted, from their PBE0 orbitals, or for a free atom from the DFT code's built-in PBE atom."}, "check_against_measurements": "On 30 measured transition metals' bond enthalpies (nearly all to F, Cl or methyl, and none of them to Zr or Hf), ωB97M-V is off by a mean of 18 kJ/mol (4.8%), and passes the marks that were set beforehand. Its changes between like molecules are 23% off, and 47 of the 49 clear ones have the right sign. The other methods' mean errors are PBE0-D3(BJ) 3.7%, r²SCAN-D4 6.2%, ωB97M(2) 5.3%, CCSD(T) 3.8% on 25. CCSD(T)'s leaves out 1 case with a free Cu atom or opposed spins, withheld by a rule made after this check showed that such values can be far off.", "check_of_the_search": "Of 139 random reactions that were searched again, with 2.5 times the effort and other random starts, 0 of 263 species and 2 of 32 saddles came out over 4 kJ/mol lower. The largest fall in a barrier was 41 kJ/mol (13%). The reaction enthalpies moved by a mean of 0.1 kJ/mol (0.04%). That leaves out 1 whose repeat hadn't ended.", "products_less_reactants": {"enthalpy_at_298_K_kJ_per_mol": {"ωB97M-V": 250.0, "PBE0-D3(BJ)": 245.1, "r²SCAN-D4": 247.7, "ωB97M(2)": 267.7, "CCSD(T)": 274.2}, "agreement": "The 5 values agree on its sign. They span 29 kJ/mol, or 12% of ωB97M-V's.", "its_parts_kJ_per_mol": {"ωB97M-V electronic energy": 259.7, "spin–orbit shift": 0.0, "PBE0-D3(BJ) zero-point energy": -12.4, "heating to 298 K": 2.7}, "PBE0-D3(BJ)_entropy_at_298_K_J_per_mol_K": 207, "ωB97M-V_Gibbs_energy_at_1_bar_kJ_per_mol": {"298 K": 188, "500 K": 145, "700 K": 103}, "D3(BJ)_dispersion's_part_of_PBE0's_value_kJ_per_mol": 31.9}, "the_broken_bond_in_PBE0-D3(BJ)": {"ligand": "CH2tBu", "distances_Å": {"Ti–C": 2.123}, "bond_order": 0.76, "relaxed_force_constant_N_per_m": 162, "ligand's_intrinsic_charge_e": -0.42, "ligand's_Bader_charge_e": -0.54, "electronic_energy_to_part_the_unrelaxed_fragments_kJ_per_mol": 318, "their_relaxation_afterwards_kJ_per_mol": {"the rest": -22, "the ligand": -40}}, "ceilings_on_the_rate": {"method": "A rough ceiling, as no path was searched: the equilibrium constant, times the rate at which the two products would rejoin if every collision of hard spheres 5 Å across did so, and at most kT/h. A barrier to rejoining, a change of spin or the need to line up makes the real rate lower, perhaps by powers of ten. It's the forward rate alone, in the high-pressure limit, so a small molecule at a reactor's pressure can be far slower, and a surface far faster. The rates aren't checked against measurements, and an error of 10 kJ/mol changes one 8-fold at 300 °C. The methods share their entropies, whose error can be tenfold too, and isn't in the spread.", "200 °C": {"log10_of_the_rate_per_s": {"ωB97M-V": -6.9, "PBE0-D3(BJ)": -6.4, "r²SCAN-D4": -6.7, "ωB97M(2)": -8.9, "CCSD(T)": -9.6}, "spread_across_methods_in_powers_of_ten": 3.2, "in_ωB97M-V": {"set_by": "the products' parting", "ΔH_kJ_per_mol": 249, "log10_of_the_prefactor_of_exp(−ΔH/RT)_per_s": 20.6}}, "300 °C": {"log10_of_the_rate_per_s": {"ωB97M-V": -2.1, "PBE0-D3(BJ)": -1.7, "r²SCAN-D4": -1.9, "ωB97M(2)": -3.7, "CCSD(T)": -4.3}, "spread_across_methods_in_powers_of_ten": 2.7, "in_ωB97M-V": {"set_by": "the products' parting", "ΔH_kJ_per_mol": 248, "log10_of_the_prefactor_of_exp(−ΔH/RT)_per_s": 20.5}}, "400 °C": {"log10_of_the_rate_per_s": {"ωB97M-V": 1.2, "PBE0-D3(BJ)": 1.6, "r²SCAN-D4": 1.4, "ωB97M(2)": -0.1, "CCSD(T)": -0.6}, "spread_across_methods_in_powers_of_ten": 2.3, "in_ωB97M-V": {"set_by": "the products' parting", "ΔH_kJ_per_mol": 247, "log10_of_the_prefactor_of_exp(−ΔH/RT)_per_s": 20.4}}}, "species": [{"species": "Ti(CH2tBu)(NMe2)3", "name": "tris(dimethylamido)(neopentyl)titanium", "formula": "C11H29N3Ti", "spin": "singlet", "starts_relaxed": {"by the learned potential": 40, "by DFT, until clearly higher": 2}, "in_PBE0-D3(BJ)": {"bonds_to_the_centre": [{"ligand": "CH2tBu", "count": 1, "distances_Å": {"Ti–C": 2.123}, "bond_order": 0.76, "relaxed_force_constant_N_per_m": 162, "ligand's_intrinsic_charge_e": -0.42}, {"ligand": "NMe2", "count": 3, "distances_Å": {"Ti–N": 1.888}, "bond_order": 1.01, "relaxed_force_constant_N_per_m": 312, "ligand's_intrinsic_charge_e": -0.29}], "angles_degrees": {"C–Ti–N": [103, 108, 113], "N–Ti–N": [111, 112]}, "centre's_charge_e": {"intrinsic": 1.31, "Bader": 2.06}, "dipole_moment_D": 1.67, "highest_filled_level_eV": -6.12, "orbital_gap_eV": 5.59, "zero_point_energy_kJ_per_mol": 1032.6, "entropy_at_298_K_J_per_mol_K": 649, "strongest_harmonic_infrared_bands_[cm⁻¹,km/mol]": [[990, 369], [1296, 153], [2969, 204], [2975, 489], [3012, 299]], "atoms_Å": "Ti 0.000 0.000 0.000; C 2.225 2.931 0.892; C 1.296 2.304 1.927; C -0.046 3.032 1.925; C 1.931 2.471 3.310; C 1.100 0.818 1.621; H 1.821 2.831 -0.116; H 3.202 2.441 0.907; H 2.379 3.994 1.095; H 0.077 4.088 2.183; H -0.730 2.586 2.651; H -0.529 2.980 0.946; H 1.287 2.049 4.086; H 2.100 3.526 3.548; H 2.893 1.955 3.358; H 2.086 0.330 1.578; H 0.587 0.343 2.474; C 1.751 -2.230 0.070; N 0.365 -1.846 0.148; C -0.510 -2.951 0.429; H 2.387 -1.366 -0.148; H 1.922 -2.972 -0.724; H 2.108 -2.664 1.014; H -0.257 -3.437 1.382; H -1.545 -2.614 0.482; H -0.447 -3.720 -0.354; C 1.284 -0.016 -2.725; N 0.567 0.667 -1.681; C 0.219 2.015 -2.052; H 2.233 0.487 -2.959; H 1.506 -1.043 -2.436; H 0.698 -0.052 -3.654; H 1.109 2.618 -2.281; H -0.317 2.523 -1.245; H -0.427 2.033 -2.942; C -2.814 0.991 -0.521; N -1.834 0.339 0.303; C -2.356 -0.039 1.593; H -2.399 1.231 -1.501; H -3.174 1.924 -0.064; H -3.691 0.348 -0.680; H -1.592 -0.540 2.194; H -3.205 -0.730 1.495; H -2.702 0.834 2.163"}}, {"species": "Ti(NMe2)3", "name": "tris(dimethylamido)titanium", "formula": "C6H18N3Ti", "spin": "doublet", "⟨S²⟩_in_ωB97M-V": 0.754, "starts_relaxed": {"by the learned potential": 32, "by DFT, until clearly higher": 1}, "in_PBE0-D3(BJ)": {"bonds_to_the_centre": [{"ligand": "NMe2", "count": 3, "distances_Å": {"Ti–N": 1.912}, "bond_order": 0.94, "relaxed_force_constant_N_per_m": 294, "ligand's_intrinsic_charge_e": -0.37}], "angles_degrees": {"N–Ti–N": [120]}, "centre's_charge_e": {"intrinsic": 1.12, "Bader": 1.73}, "centre's_intrinsic_spin_population": 1.11, "dipole_moment_D": 0.0, "highest_filled_level_eV": -4.65, "orbital_gap_eV": 4.0, "zero_point_energy_kJ_per_mol": 640.9, "entropy_at_298_K_J_per_mol_K": 517, "strongest_harmonic_infrared_bands_[cm⁻¹,km/mol]": [[599, 210], [991, 456], [1292, 172], [2966, 762], [3002, 274]], "atoms_Å": "Ti 0.000 0.000 0.000; C 2.470 1.646 0.042; N 1.031 1.610 0.056; C 0.455 2.928 0.118; H 2.889 0.636 0.031; H 2.859 2.181 -0.837; H 2.869 2.151 0.934; H 0.750 3.463 1.033; H -0.637 2.882 0.096; H 0.770 3.545 -0.736; C -2.789 -0.985 0.243; N -1.807 -0.005 0.630; C -2.342 0.972 1.542; H -2.372 -1.697 -0.473; H -3.659 -0.514 -0.237; H -3.162 -1.555 1.107; H -2.731 0.500 2.455; H -1.574 1.685 1.849; H -3.170 1.542 1.092; C 1.922 -1.640 -1.560; N 0.781 -1.607 -0.683; C 0.298 -2.927 -0.370; H 1.687 -2.147 -2.507; H 2.773 -2.170 -1.108; H 2.254 -0.629 -1.811; H -0.545 -2.882 0.324; H -0.036 -3.466 -1.269; H 1.077 -3.539 0.106"}}, {"species": "CH2tBu", "name": "neopentyl radical", "formula": "C5H11", "smiles": "[CH2]C(C)(C)C", "spin": "doublet", "⟨S²⟩_in_ωB97M-V": 0.753}], "run_times": ["search over shapes, conformers and spins, with the learned potential OrbMol-v2, 3 runs (16 to 44 atoms): 27 to 767 s each on 4 vCPUs (AMD EPYC).", "PBE0-D3(BJ) relaxations and vibrations, in the DFT code, 2 runs (28 to 44 atoms): 239 to 751 s each on 16 vCPUs (AMD EPYC).", "single points in four functionals, with PBE0's charges and bond orders, in the DFT code, 2 runs (28 to 44 atoms): 211 to 401 s each on 16 vCPUs (AMD EPYC).", "PBE0-D3(BJ) relaxations and vibrations, in the DFT code (16 atoms): 80 s on 4 vCPUs (AMD EPYC).", "single points in four functionals, with PBE0's charges and bond orders, in the DFT code (16 atoms): 75 s on 4 vCPUs (AMD EPYC).", "CCSD(T) in a triple-zeta basis, and MP2 in a quadruple-zeta one, in the DFT code, 2 runs (28 to 44 atoms): 116 to 194 s each on one H200.", "CCSD(T) in a triple-zeta basis, and MP2 in a quadruple-zeta one, in the DFT code (16 atoms): 175 s on 16 vCPUs (AMD EPYC).", "PBE0-D3(BJ) single points of the two unrelaxed fragments, in the DFT code (28 atoms): 19 s on 16 vCPUs (AMD EPYC)."]}